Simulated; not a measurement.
{"formula": "CrRu2Ir5", "space_group": "Fmm2", "property": "orbital make-up of the electronic states", "method": {"name": "r²SCAN, with Löwdin's projections of the states", "program": "our DFT code", "known_error": "In our tests on 61 crystals, our DFT code and VASP agreed within 0.05 eV on a centre and 1 point on a share nine times in ten, but another choice of orbitals often changes a share by 10 to 60% of itself, and typically moves a centre by 0.1 eV, or by 0.3 for an early metal's d and 0.7 for a metal's p."}, "notes": ["Our DFT code projects the states on free atoms' orbitals, made orthogonal by Löwdin's method, and our own script averages over energy, so counts and shares are approximate.", "A shell's centre is the mean energy of the middle 80% of its filled states, over all its element's atoms, and its marks are the means around their 10% and 90% points. Its count includes its share of the bonds, so a formally empty shell has one too.", "Energies are from the Fermi level, and states are counted down to −12 eV, or −17 for Cr 3d. A shell may have gaps between its marks, so its centre is a mean and needn't be a level. Weight in a distant band can pull a mark far out, and the centre too.", "Densities of states are of both spins, and are converged to about 5%, except beside narrow peaks and in dips. Those at the Fermi level are averaged over about 0.1 eV, so beside a steep edge they take in its tail.", "The rest of the states lies in shells that aren't named, such as most elements' outer s, or in no orbital, as between the atoms. Most metals' empty p shells aren't projected on, so their neighbours' counts and shares take in part of that weight.", "These states are calculated without spin–orbit coupling, which would split Ir 5d.", "The remaining notes are on the crystal's structure and ground state.", "r²SCAN puts the magnetic metals Cr, Fe and Co too low in energy beside many of their compounds, so one that has been made can seem unstable, most of all where that element is among its competing phases.", "r²SCAN can give a metal moments that are too large, or that the real one lacks, and can choose the wrong order."], "structure": {"cell": {"a": 5.43, "b": 8.661, "c": 9.416}, "sites": [["Cr", "4a", 0, 0, 0], ["Ru", "8c", 0, 0.2503, 0.1666], ["Ir", "4a", 0, 0, 0.5014], ["Ir", "8b", 0.25, 0.25, 0.4174], ["Ir", "8d", 0.2491, 0, 0.7483]], "relaxed_in": "r²SCAN", "starting_structure": "a calculated one from the Alexandria database"}, "values": {"filled_shells": {"Cr 3d": {"electrons_per_atom": 5.0, "centre_eV": -2.53, "lower_mark_eV": -5.7, "upper_mark_eV": -0.6}, "Ru 4d": {"electrons_per_atom": 7.2, "centre_eV": -3.48, "lower_mark_eV": -6.5, "upper_mark_eV": -0.9}, "Ir 5d": {"electrons_per_atom": 7.8, "centre_eV": -4.08, "lower_mark_eV": -6.7, "upper_mark_eV": -1.2}}, "states_at_the_fermi_level_per_eV_per_atom": 0.94, "mean_states_per_eV_per_atom_in_ranges_from_the_fermi_level": {"−1.5 to 0 eV": 0.8, "−0.3 to 0 eV": 0.78, "0 to 0.3 eV": 0.96, "0 to 1.5 eV": 1.16}, "shares_at_the_fermi_level_percent": {"Ir 5d": 52, "Ru 4d": 29, "Cr 3d": 14, "the rest": 5}, "states_at_the_fermi_level_per_eV_per_atom_of_its_element": {"Cr 3d": 1.08, "Ru 4d": 1.08, "Ir 5d": 0.77}}, "ground_state": {"method": "r²SCAN", "program": "our DFT code", "energy_above_hull_meV_per_atom": 33, "magnetic_order": "antiferromagnetic"}, "notes_on_the_results": {"notes": ["Within 1.5 eV of the Fermi level the density of states, per eV and atom and averaged over about 0.1 eV, is highest (1.54) at +1.00 eV. It stays above half of that from −0.13 to +1.38 eV. Within 1.5 eV of the Fermi level it is lowest (0.58) at the upper end of that range."]}, "run_times": {"this_property": ["Our DFT code, r²SCAN single point with density of states (16 atoms, 256 k-points, 1,568-point k-mesh for the density of states, spin-polarised): 98 s on 16 vCPUs (AMD EPYC)."]}}